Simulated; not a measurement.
{"formula": "K3Mo2Cl9", "space_group": "P6_3/m", "property": "magnetocrystalline anisotropy and orbital moments", "method": {"name": "r²SCAN with spin–orbit coupling, in the projected form, by second variation, without the spins' canting", "program": "dft", "known_error": "On insulators with first-row d³ or high-spin d⁵ ions in our tests, it missed the measured anisotropy by up to 0.35 meV per magnetic atom. On eight of those in the DFT code, second variation missed by up to 0.13 meV, which was half of that crystal's measured value, and gave the wrong sign for one with a tiny anisotropy. r²SCAN has no unique form for spins that can tilt. On 60 random magnets with small cells, in the DFT code but with older PAW data and coarser k-meshes, the spin–orbit part in its multicollinear form, which we trust less, differed from the projected form's by a median of 21%, and had the other sign for 6."}, "notes": ["These values belong to the calculated collinear order, which may well not be the real one, and another order would have others.", "With 4d and 5d ions we have set three insulators against measurements, whose sizes are uncertain by a factor of two or three. For SrRu₂O₆ and NaOsO₃ r²SCAN gave the measured easy axis, but a smaller size, by up to about five times, or fifteen with canting left out. For (NH₄)₂ReF₆, with rubidium standing in for its ammonium, it gave about twice the size that a powder's susceptibility suggests, and the other sign.", "The anisotropy is for 0 K, and includes the dipolar energy. We haven't tested the orbital moments against measurements.", "An element's sites are numbered as they come in the structure.", "The remaining notes are on the crystal's structure and ground state.", "r²SCAN+U+rVV10 can choose the wrong magnetic order, or give one to a crystal that really has none."], "caution": "Some of these results are doubtful; see the notes after them.", "structure": {"cell": {"a": 6.967, "c": 17.639}, "sites": [["K", "2a", 0, 0, 0.25], ["K", "4f", "1/3", "2/3", 0.0611], ["Mo", "4f", "1/3", "2/3", 0.6616], ["Cl", "6h", -0.0046, 0.4574, 0.25], ["Cl", "12i", 0.1245, 0.3378, 0.5868]], "relaxed_in": "r²SCAN+U+rVV10 (U = 2.7 eV on Mo)", "starting_structure": "a measured one from the Crystallography Open Database"}, "values": {"anisotropy_constant_MJ_per_m3": -0.023, "anisotropy_energy_meV_per_magnetic_atom": -0.026, "easy_plane_at_right_angles_to": "c", "direction_is_clear_of_the_known_error": false, "orbital_moments_μB": {"spins along c": {"Mo": -0.05, "Cl2": 0.003}, "spins along a": {"Mo": -0.045, "Cl2": 0.003}}}, "ground_state": {"method": "r²SCAN+U+rVV10", "program": "dft", "energy_above_hull_meV_per_atom": 16, "magnetic_order": "antiferromagnetic"}, "notes_on_the_results": {"notes": ["In the calculated order, spins are opposed in all of the Mo–Mo pairs at 3.12 Å. The real crystal's pattern can be another.", "Spin–orbit coupling is added to the collinear state by second variation. In r²SCAN the spin moments within atomic spheres are Mo ±1.91, Cl2 ±0.04 μB. This calculation leaves out the U, so its moments and gap differ from the ground state's. Without spin–orbit coupling, and on a rough k-mesh, the gap is about 2.5 eV.", "The spins come out lying in the plane at right angles to c. Along c they cost 0.0261 meV per magnetic atom more, so K = −0.0225 MJ/m³. K is less than semilocal functionals usually miss by in an insulator, so which direction is easier isn't settled.", "In meV per magnetic atom, the energy along a less that along c is made of −0.0045 from spin–orbit coupling in second variation and −0.0216 from the dipolar fields between the atoms (without a sample's shape). Half the change in each element's spin–orbit energy is K +0.0004, Mo +0.0096, Cl −0.0179. That splits what two elements cause together equally between them, and would add up to the first part if second order were exact. Here the shares add up to −0.0079, which is far from it, so they are at best a rough guide to which element causes the anisotropy.", "Orbital moments are means over a site's atoms, projected on orthogonalised (Löwdin) atomic orbitals, in second variation, and positive where parallel to the atom's spin.", "The elements' parts nearly cancel, so second variation may be far off a self-consistent result.", "The dipolar part is summed over the spin density of the run without spin–orbit coupling. It leaves out each atom's field on itself, taking an atom to be all the points that lie nearest to it. With touching spheres as the atoms, it would be −0.0223 meV per magnetic atom, in place of −0.0216.", "In its projected form, r²SCAN sees the spin density only along the direction that is being tested, so a tilt of the spins away from that direction has no exchange field. Symmetry lets the spins cant when they lie along some of these directions. The projected form leaves out the energy of that canting, which can exceed the whole anisotropy, and reverse its sign. Second variation in the multicollinear form, which includes canting but can also give an ion a false anisotropy, above all one of spin ½, would make the whole energy along a less that along c −0.091 meV per magnetic atom, in place of −0.026.", "By the DFT code's own check, second variation's spin–orbit part may be off even in sign, through terms of higher order in the coupling or too coarse a k-mesh.", "The finest k-mesh has 256 points, with a smearing of 0.05 eV. The directions are compared by their free energies at that smearing. The PAW data and the cutoff, of 495 eV, are the defaults of the DFT code.", "The remaining notes are on the crystal's structure and ground state.", "Its cell's c ends 6% longer than in the measured structure from which it began, which is beyond the usual error.", "The gap in r²SCAN+U+rVV10 may be too narrow, but a U on Mo or W can also open a gap in a crystal that is really a metal.", "A U works against bonds between atoms of Mo or W, and favours moments in their place: in our tests with r²SCAN, it removed the pairs of MoO₂'s measured structure, and took the real La₂Mo₂O₇ from 9 to 67 meV per atom above the hull. Here such atoms have moments and lie near enough to bond, so those moments, the structure and any gap may be false, and the crystal may seem more stable than it is."]}, "run_times": {"this_property": ["r²SCAN single point (28 atoms, 32 k-points, spin-polarised): 21 s on 8 vCPUs (Intel Xeon).", "NumPy and SciPy, dipolar sum over the spin density: 25 s on 8 vCPUs (Intel Xeon).", "r²SCAN single point with force-theorem magnetic anisotropy, continued from the converged state, 3 runs (28 atoms, 32 k-points, spin-polarised): from 53 s to 3.1 min (256-point k-mesh for the non-self-consistent bands) on 8 vCPUs (Intel Xeon), summing to 6.6 min.", "Together these used 59 vCPU-minutes."]}}